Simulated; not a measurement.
{"property": "formation energy and charge levels of a defect in a 2D semiconductor or insulator", "host": "monolayer GaS (GaSe type)", "formula": "GaS", "defect": "an interstitial of Cu inside the layer", "symbol": "Cu_i", "series": ["Interstitials in monolayer GaS, with what is put in changing", "Monolayers with Cu as an interstitial, with the host changing"], "method": "Plane-wave PAW DFT in our DFT code, on a free-standing monolayer that repeats only in its plane, with no symmetry and no vibrations. r²SCAN+rVV10 made 81 rough relaxations in a cell of 48 sites at one k-point, from different sites, remade bonds, random moves and net spins, and from the lowest neutral shapes among 120 relaxations in a learned potential. The search had no starts from the learned potential PET-MAD. In 3,051 other cases its starts gave a neutral form over 0.1 eV (4% of a typical gap) below the other first starts' in 1.0%, and such a form of another defect in 2.4%. That test covered only neutral states. r²SCAN+rVV10 relaxed the lowest few at each charge in the main cell of 144 sites at Γ, and HSE06, which has no dispersion here, relaxed the lowest few of those, and each charge's shape at the next. r²SCAN+rVV10 also tried HSE06's lowest. rev-vdW-DF2 relaxed only r²SCAN+rVV10's lowest, or failing that HSE06's. Each of these three functionals has its own lattice, which is held. Forces were brought under 0.025 eV/Å. The charges from −2 to +2 were tried. The screened hybrid is a single point on HSE06's structure. It is r²SCAN with a share of exact exchange that follows the sheet's calculated screening, from 15% at short range to 100% at long range. Spin–orbit coupling is only in the values that name it, which are single points with any moment along the normal. Each listed charge's lowest state in the main cell was tested by our DFT code's search for lower electronic states. A charged cell is corrected to a lone defect by our own form of the dielectric-slab correction (after Komsa and others, Phys. Rev. X 4, 031044), with r²SCAN+rVV10's static polarisabilities and the far atoms' potentials.", "lab_check_and_known_error": "This kind missed its lab check for levels, sites and ionisation energies, and passed it for the type of doping. The levels were measured by tunnelling in Mo and W dichalcogenides on substrates, while these sheets are free, and are themselves uncertain by 0.1 to 0.35 eV. With spin–orbit shifts added, HSE06's one-electron levels missed 21 measured depths by 0.30 eV on average (14% of the gap, against a mark of 10%), mostly by being shallower, and ordered 87% of clearly different pairs rightly. Its charge transition levels missed 12 by 0.29 eV (15%), the screened hybrid's by 0.27 (14%), and both ordered only 55% rightly. HSE06 had the measured type of doping in 24 of 26 cases, and the site, shape or spin in 10 of 14, some of them measured on thicker crystals, and two hosts' ionisation energies missed by 3% on average. Before doubtful measurements were set aside those were 25 of 29, 10 of 15 and, for three hosts, 6%. No formation energy was checked against a measurement. In r²SCAN+rVV10, and mostly in Mo and W dichalcogenides, a cell about twice as large moved formation energies and levels by 0.02 eV on average (under 1% of the mean energy or gap), though a shallow carrier's can move by 0.2. In that functional VASP repeated 49 formation energies to 0.02 eV on average (0.7% of their mean size), and 99 levels to under 0.01 eV (0.3% of the gap). In 59 cases from across this kind, a search with three times the starts found an HSE06 state that was over 0.1 eV lower (4% of a typical gap) at 10 of 195 charges, by up to 0.85 eV, though at none in a Mo or W dichalcogenide.", "definitions": "A defect counts as named while its guests stay near their sites and no other atom leaves its own by most of a bond. Other defects of the same atoms, such as swaps, weren't searched in full. Charge transition levels are thermodynamic, between the lowest shapes and spins found at each charge, and include the weakly screened energy of charging a sheet in vacuum. Of the band gaps, only the screened hybrid's and G₀W₀'s have that energy too, so a level just beyond another method's edge (a negative depth) can be inside a free sheet's gap. The screened hybrid's depths can be a few tenths of an eV too large, as its gap is mostly wider than G₀W₀'s and lacks spin–orbit coupling. A substrate or a dielectric would narrow the gap, and make donors and acceptors shallower. A carrier spreads over the cell if its mean weight on the outer half of the atoms is over 60% of that on all. A charge that is only such a carrier isn't counted, and a method that doesn't hold a charge has no value for its levels. A defect that is positive at mid-gap acts as a donor, and one that is negative as an acceptor, while a neutral one may still be a deep trap. There two charges are given where a level lies within 0.1 eV, and a neutral defect's spread carrier counts as given up. The screening length is 2π times the in-plane polarisability. One-electron levels are Kohn–Sham eigenvalues above that method's valence band, aligned by the far atoms with no charge correction. They're among the ten bands on either side of the last filled one, less those that spread over the cell. Without spin or spin–orbit coupling each holds two electrons. HSE06's solid reservoirs have r²SCAN+rVV10's cells, which are scaled to its own minimum unless they hold layers, chains or molecules. In a limit that is rich in one of the host's elements, the monolayer sets the other's, and no further compound is considered. A method in which the monolayer is unstable against its elements has no such limits. Heights count from the bent sheet, and nearest atoms are in Å from the defect's middle, with z along the normal. Moments are Hirshfeld's. A small v is a vacancy.", "notes": ["In HSE06 and r²SCAN+rVV10 neutral Cu_i is metastable, since the same atoms are lower as another defect, which is described at the end. No barrier between them was calculated, and no other neutral value is of that form.", "In HSE06 the level to the charge +2 lies well inside the valence band, and isn't listed.", "In r²SCAN+rVV10 the level to the charge -2 lies well inside the conduction band, and isn't listed."], "host_values": {"lattice_constants_Å": {"HSE06": [3.598], "r²SCAN+rVV10": [3.577], "rev-vdW-DF2": [3.61]}, "bonds_in_HSE06_Å": {"Ga–S": [2.33], "Ga–Ga": [2.46]}, "band_gap_eV": {"HSE06": 3.24, "screened hybrid": 4.29, "r²SCAN+rVV10": 2.81, "rev-vdW-DF2": 2.43, "r²SCAN+rVV10 with spin–orbit coupling": 2.8, "G₀W₀ from r²SCAN, on HSE06's structure": 4.25}, "valence_band_from_the_vacuum_eV": {"HSE06": -6.78, "screened hybrid": -7.34, "r²SCAN+rVV10": -6.49, "rev-vdW-DF2": -6.45, "r²SCAN+rVV10 with spin–orbit coupling": -6.49}, "static_screening_length_in_r²SCAN+rVV10_Å": 32.8, "carriers_trapped_by_the_perfect_sheet": {"about": "In the same cells and methods, the sheet with no defect was searched for a pair of holes or of electrons that traps itself, from joined atoms and broken bonds, and in HSE06 for a single carrier, from a few distortions. A positive depth means that they are lower trapped than in the band, and a negative one that the state is metastable. No barrier to trapping was calculated, and none of this was checked against a measurement.", "states": [{"carriers": "two electrons", "structure_in_HSE06": "Of the host's atoms, these have drawn together: Ga–Ga from 4.36 to 2.71 Å. Of the host's atoms, these have drawn apart: Ga–S from 2.33 to 3.26 Å and Ga–S from 2.33 to 3.27 Å.", "transition": "(0/-2)", "below_the_conduction_band_eV": {"HSE06": -0.64, "screened hybrid": -0.13, "r²SCAN+rVV10": -0.77}}, {"carriers": "a hole", "structure_in_HSE06": "No bond is made or broken. The largest moment is 0.12 μB, on Ga.", "transition": "(+1/0)", "above_the_valence_band_eV": {"HSE06": -0.27, "screened hybrid": 0.25}}, {"carriers": "two holes", "structure_in_HSE06": "Of the host's atoms, these have drawn apart: Ga–Ga from 2.46 to 4.32 Å.", "transition": "(+2/0)", "above_the_valence_band_eV": {"HSE06": -0.43, "screened hybrid": 0.01, "r²SCAN+rVV10": -0.83}}]}, "formation_energy_eV_per_formula_unit": {"HSE06": -1.55, "r²SCAN+rVV10": -1.46, "rev-vdW-DF2": -1.28}}, "formation_energy_when_neutral_eV": {"caution": "Some of these results are doubtful; see the notes after them.", "from fcc Cu": {"HSE06": 2.39, "r²SCAN+rVV10": 2.54, "rev-vdW-DF2": 2.42}, "notes_on_the_results": {"caution": ["At the charge 0 the same atoms were 0.5 eV lower as another defect, in HSE06, which isn't counted."]}}, "energy_released_as_the_free_neutral_atom_joins_the_sheet_eV": {"HSE06": 0.69, "r²SCAN+rVV10": 1.59, "rev-vdW-DF2": 1.18}, "charge_with_the_Fermi_level_at_mid_gap": {"HSE06": "+1", "screened hybrid": "+1", "r²SCAN+rVV10": "+1", "rev-vdW-DF2": "+1"}, "charges_stable_within_the_gap": {"HSE06": [1, 0, -1], "screened hybrid": [1, 0, -1]}, "charge_transition_levels": [{"transition": "(+1/0)", "caution": "Some of these results are doubtful; see the notes after them.", "from_the_vacuum_eV": {"HSE06": -4.55, "screened hybrid": -4.61, "r²SCAN+rVV10": -4.58, "rev-vdW-DF2": -4.75, "r²SCAN+rVV10 with spin–orbit coupling": -4.58}, "above_the_valence_band_eV": {"HSE06": 2.22, "screened hybrid": 2.72, "r²SCAN+rVV10": 1.91, "rev-vdW-DF2": 1.69, "r²SCAN+rVV10 with spin–orbit coupling": 1.91}, "below_the_conduction_band_eV": {"HSE06": 1.02, "screened hybrid": 1.57, "r²SCAN+rVV10": 0.89, "rev-vdW-DF2": 0.74, "r²SCAN+rVV10 with spin–orbit coupling": 0.89}, "notes_on_the_results": {"caution": ["At the charge 0 the same atoms were 0.5 eV lower as another defect, in HSE06, which isn't counted."]}}, {"transition": "(0/-1)", "caution": "Some of these results are doubtful; see the notes after them.", "from_the_vacuum_eV": {"HSE06": -4.38, "screened hybrid": -4.36, "r²SCAN+rVV10": -4.38, "rev-vdW-DF2": -4.73, "r²SCAN+rVV10 with spin–orbit coupling": -4.38}, "above_the_valence_band_eV": {"HSE06": 2.4, "screened hybrid": 2.98, "r²SCAN+rVV10": 2.11, "rev-vdW-DF2": 1.72, "r²SCAN+rVV10 with spin–orbit coupling": 2.11}, "below_the_conduction_band_eV": {"HSE06": 0.84, "screened hybrid": 1.31, "r²SCAN+rVV10": 0.7, "rev-vdW-DF2": 0.71, "r²SCAN+rVV10 with spin–orbit coupling": 0.7}, "notes_on_the_results": {"caution": ["At the charge 0 the same atoms were 0.5 eV lower as another defect, in HSE06, which isn't counted."]}}], "agreement_of_the_methods": "HSE06, r²SCAN+rVV10 and rev-vdW-DF2 agree on the sign of the formation energy from the elements, and span 0.15 eV, or 6% of the largest. HSE06, screened hybrid, r²SCAN+rVV10 and rev-vdW-DF2 agree on its charge at mid-gap. From the vacuum, the 4 functionals' (+1/0) levels span 0.20 eV, or 6% of HSE06's gap. From the vacuum, the 4 functionals' (0/-1) levels span 0.37 eV, or 11% of HSE06's gap.", "states": [{"charge": 1, "method": "HSE06", "net_spin_μB": 0, "structure": "One Cu lies in the sheet's middle plane, in line with a site of S along the normal, with 2 S at 2.32 Å and 6 Ga at 2.54 Å.", "Bader_charges_e": ["Cu +0.15"], "one_electron_levels_in_the_gap_eV": {"HSE06": ["0.07: filled, 55% on S, 34% on Ga, 11% on Cu", "3.06 (×3): empty, 55% on Ga, 38% on S, 7% on Cu"], "r²SCAN+rVV10 with spin–orbit coupling": ["0.07 (×2): filled", "2.58 (×6): empty"]}, "charge_correction_eV": 0.79, "nearest_atoms": ["Cu 0.00 0.00 0.00", "S 0.00 -0.01 2.32", "S 0.00 -0.01 -2.32", "Ga -1.91 1.09 1.28", "Ga -1.91 1.09 -1.28", "Ga 1.91 1.09 1.28", "Ga 1.91 1.09 -1.28", "Ga 0.00 -2.21 1.28", "Ga 0.00 -2.21 -1.28"]}, {"charge": 0, "method": "HSE06", "net_spin_μB": 1, "structure": "One Cu lies 0.14 Å from the sheet's middle plane, with 2 S at 2.26 and 2.45 Å and 6 Ga at 2.39, 2.47, 2.72 (×2) and 2.81 (×2) Å. Of the host's atoms, these have drawn apart: Ga–S from 2.33 to 3.25 Å.", "largest_moments_μB": ["Ga 0.26", "S 0.09", "Cu 0.07", "Ga 0.07", "S 0.06", "Ga 0.05", "Ga 0.05"], "Bader_charges_e": ["Cu +0.14"], "one_electron_levels_in_the_gap_eV": {"HSE06": ["0.12: up, filled, 56% on S, 35% on Ga, 9% on Cu", "1.81: up, filled, 53% on Ga, 38% on S, 9% on Cu", "3.14: up, empty, 55% on Ga, 37% on S, 8% on Cu", "0.21: down, filled, 54% on S, 34% on Ga, 12% on Cu", "2.76: down, empty, 55% on Ga, 37% on S, 8% on Cu"], "r²SCAN+rVV10 with spin–orbit coupling": ["0.17: filled", "0.26: filled", "1.70: filled", "2.33: empty", "2.70 (×2): empty"]}, "nearest_atoms": ["Cu 0.00 0.00 0.15", "S 0.55 -0.32 2.32", "Ga -1.54 0.89 -1.45", "S 0.50 -0.29 -2.23", "Ga -2.01 1.16 0.98", "Ga 2.33 0.76 1.32", "Ga 0.50 -2.41 1.32", "Ga 2.33 0.81 -1.18", "Ga 0.46 -2.43 -1.18"], "next_states_found": [{"higher_by_eV": {"HSE06": 0.04}, "net_spin_μB": 1, "structure": "One Cu lies in the sheet's middle plane, in a hollow, with 2 S at 2.30 Å and 6 Ga at 2.41 (×2) and 2.79 (×4) Å. Of the host's atoms, these have drawn apart: Ga–S from 2.33 to 2.87 Å and Ga–S from 2.33 to 2.90 Å."}]}, {"charge": -1, "method": "HSE06", "net_spin_μB": 0, "structure": "One Ga lies 0.53 Å inwards and 1.29 Å sideways from a site of Ga, with 1 Cu at 2.42 Å, 2 S at 2.46 Å and 3 Ga at 2.59 and 2.78 (×2) Å. From it, that site's other neighbours are 1 S at 4.03 Å. One Cu lies 0.55 Å inwards and 1.13 Å sideways from a site of Ga, with 1 S at 2.19 Å and 4 Ga at 2.36, 2.42 and 2.75 (×2) Å.", "Bader_charges_e": ["Ga +0.43", "Cu +0.04"], "one_electron_levels_in_the_gap_eV": {"HSE06": ["0.06 (×2): filled, 62% on S, 34% on Ga", "1.42: filled, 56% on Ga, 38% on S, 7% on Cu"], "r²SCAN+rVV10 with spin–orbit coupling": ["0.08 (×4): filled", "1.30 (×2): filled"]}, "charge_correction_eV": 0.77, "nearest_atoms": ["Ga -1.07 0.62 0.72", "Cu 1.02 -0.59 0.69", "S 2.06 -1.19 2.52", "Ga 0.15 -0.09 -1.45", "S -1.85 -1.05 2.36", "S -0.02 2.13 2.36", "Ga 1.90 -3.13 1.28", "Ga 3.66 -0.08 1.28", "Ga -1.79 3.23 1.34", "Ga -3.70 -0.07 1.34", "Ga -1.75 3.04 -1.12", "Ga -3.51 -0.01 -1.12", "Ga 1.88 -3.10 -1.23", "Ga 3.63 -0.08 -1.23", "S -3.61 2.09 2.33", "S 1.99 -1.15 -2.53", "Ga 1.77 3.06 1.26", "Ga -1.76 -3.06 1.26", "S 0.04 2.08 -2.33", "S -1.79 -1.08 -2.33"]}], "lowest_neutral_shapes_of_the_search": [{"method": "r²SCAN+rVV10, roughly, in the small cell", "above_the_lowest_eV": 0.0, "net_spin_μB": 1, "structure": "One Cu lies 0.26 Å from the sheet's middle plane, in a hollow, with 1 S at 2.29 Å and 6 Ga at 2.39, 2.42, 2.51 (×2) and 2.67 (×2) Å. Of the host's atoms, these have drawn apart: Ga–S from 2.33 to 3.15 Å."}, {"method": "r²SCAN+rVV10, roughly, in the small cell", "above_the_lowest_eV": 0.01, "net_spin_μB": 1, "structure": "One Cu lies 0.17 Å from the sheet's middle plane, in a hollow, with 2 S at 2.28 and 2.60 Å and 6 Ga at 2.37, 2.44, 2.59, 2.62, 2.70 and 2.73 Å. Of the host's atoms, these have drawn apart: Ga–S from 2.33 to 3.16 Å."}, {"method": "r²SCAN+rVV10, roughly, in the small cell", "above_the_lowest_eV": 0.06, "net_spin_μB": 1, "structure": "One Cu lies in the sheet's middle plane, in a hollow, with 2 S at 2.33 Å and 6 Ga at 2.42 (×2), 2.66 (×2) and 2.68 (×2) Å. Of the host's atoms, these have drawn apart: Ga–S from 2.33 to 2.79 Å."}, {"method": "r²SCAN+rVV10, roughly, in the small cell", "above_the_lowest_eV": 0.18, "net_spin_μB": 1, "structure": "One Cu lies in the sheet's middle plane, in a hollow, with 2 S at 2.33 Å and 6 Ga at 2.39 (×4) and 2.96 (×2) Å."}], "the_same_neutral_atoms_as_another_defect": {"lower_by_eV": {"HSE06": 0.51, "r²SCAN+rVV10": 0.42}, "method": "HSE06", "net_spin_μB": 1, "structure": "One Ga lies 1.80 Å beyond the sheet's outer plane of atoms, in line with a site of Ga along the normal, with 1 Cu at 2.88 Å. One Cu lies on a site of Ga, with 3 S at 2.31 Å and 2 Ga at 2.44 and 2.88 Å."}, "run_times": ["r²SCAN+rVV10 single point in our DFT code (48 atoms): 14 s on 4 vCPUs (AMD EPYC).", "r²SCAN+rVV10 rough relaxations of the search, up to eight in turn, in our DFT code, 16 runs (49 atoms): 75 to 1,994 s each on 4 vCPUs (AMD EPYC 9755).", "relaxations with a learned potential, and not DFT (49 atoms): 3 s on one shared H100.", "r²SCAN+rVV10 single point in our DFT code, 6 runs (144 to 145 atoms): 38 to 204 s each on 16 vCPUs (AMD EPYC, AMD EPYC 9755).", "r²SCAN+rVV10 relaxation in our DFT code, 11 runs (145 atoms): 131 to 1,071 s each on 16 vCPUs (AMD EPYC 9755, Intel Xeon 6975P-C).", "HSE06 single point in our DFT code (144 atoms): 14 s on one H200.", "HSE06 relaxation in our DFT code, 11 runs (145 atoms): 12 to 33 s each on one H100.", "r²SCAN+rVV10 search for a lower electronic state in our DFT code, 6 runs (145 atoms): 367 to 480 s each on 16 vCPUs (AMD EPYC 9755).", "HSE06 search for a lower electronic state in our DFT code, 6 runs (145 atoms): 36 to 45 s each on one H100.", "screened hybrid single point in our DFT code (144 atoms): 35 s on one H200.", "screened hybrid single point with a search for a lower electronic state in our DFT code, 4 runs (145 atoms): 52 to 114 s each on one H100.", "rev-vdW-DF2 single point in our DFT code (144 atoms): 43 s on 16 vCPUs (AMD EPYC).", "rev-vdW-DF2 relaxation with a search for a lower electronic state in our DFT code, 4 runs (145 atoms): 140 to 400 s each on 16 vCPUs (AMD EPYC 9755).", "r²SCAN+rVV10 spin–orbit single point in our DFT code (144 atoms): 12 s on one H200.", "r²SCAN+rVV10 spin–orbit single point with a search for a lower electronic state in our DFT code, 4 runs (145 atoms): 20 to 49 s each on one H100."]}